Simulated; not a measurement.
{"formula": "Ra3Bi2O6", "space_group": "I4/mmm", "property": "refractive index and optical absorption", "method": {"name": "r²SCAN with spin–orbit coupling, by independent particles, with the shift that would give HSE06's gap without the coupling, and without excitons, local fields or phonons", "program": "dft", "known_error": "In our tests it missed 15 measured gaps of compounds of Tl, Pb or Bi by 0.4 eV on average, mostly too low, and eight refractive indices were 4% too high."}, "notes": ["Each transition is smeared by 0.1 eV, which limits how well an onset is placed.", "The onsets share the error of HSE06's gap. In our tests on 150 semiconductors to which it gave 1 to 4 eV, HSE06 missed the measured gap by 0.3 eV on average, and was up to about 1 eV too narrow in ionic ones.", "The remaining notes are on the crystal's structure and ground state.", "Nearly all the compounds of Ra from which the hull is built are copies of like elements' compounds, so a missing competing phase is likelier than usual."], "caution": "Some of these results are doubtful; see the notes after them.", "structure": {"cell": {"a": 4.605, "c": 21.055}, "sites": [["Ra", "2a", 0, 0, 0], ["Ra", "4e", 0, 0, 0.1811], ["Bi", "4e", 0, 0, 0.4062], ["O", "4e", 0, 0, 0.307], ["O", "8g", 0, 0.5, 0.093]], "relaxed_in": "r²SCAN", "starting_structure": "a guess, made by putting other elements into another crystal's structure, with its cell estimated from like compounds, by learned potentials and a fit to DFT's volumes"}, "values": {"refractive_index_at_long_wavelengths": 2.43, "electronic_permittivity": 5.88, "refractive_index_at_589_nm": 2.58, "refractive_index_at_589_nm_by_polarisation": {"across c": 2.68, "along c": 2.38}, "birefringence_at_long_wavelengths": 0.266, "birefringence_at_589_nm": 0.296, "abbe_number": null, "onset_of_direct_absorption_at_1_per_μm_eV": 1.48, "onset_above_band_gap_eV": 0.28, "onset_of_direct_absorption_at_10_per_μm_eV": 2.59, "direct_absorption_at_589_nm_per_μm": 4.3, "efficiency_of_an_ideal_solar_cell_0.5_μm_thick_by_direct_absorption_percent": 24.3}, "ground_state": {"method": "r²SCAN", "program": "dft", "energy_above_hull_meV_per_atom": 0, "magnetic_order": "none"}, "notes_on_the_results": {"notes": ["Every transition is moved up by 0.38 eV, which without the coupling would make the least direct gap 1.85 eV, as in HSE06. The coupling narrows r²SCAN's least direct gap by 0.37 eV, to 1.10 eV, which the shift makes 1.48 eV. It narrows r²SCAN's band gap by 0.09 eV, and the same change turns the 1.29 eV in HSE06 into 1.20 eV.", "The polarisations' onsets lie close together: their spread, from where one reaches 1 per μm to where all do, is 0.07 eV.", "Up to 8 eV, the mean ε₂, smoothed by 0.1 eV, has peaks of 4.9 at 3.9 eV, 3.8 at 5.1 eV and 4.6 at 6.3 eV.", "Light of 589 nm lies above the direct gap, so the index there is the real part of a complex one, which we haven't tested and which can change fast with the wavelength. The mean index rises by 0.2631 from 656 to 486 nm, for an Abbe number of 6.0, which doesn't count, since the crystal absorbs at or near those wavelengths.", "Sunlight (AM1.5G) offers 40.2 mA/cm² above the band gap of 1.20 eV, of which a film 500 nm thick on a mirror, with no reflection at its front, absorbs 29.5 by direct transitions. With only the radiative loss of a perfect absorber with that gap, a film's efficiency would be 24.3%.", "Without the coupling, by the same functional and shift, absorption would reach 1 per μm at 1.85 eV, which is 0.56 eV above its band gap of 1.29 eV; at 589 nm the absorption would be 4.1 per μm and the index 2.55; a film's efficiency would be 15.9%.", "The remaining notes are on the crystal's structure and ground state.", "At its size, the gap in r²SCAN is typically 20 to 40% too narrow, by our tests, and can be under half the real one."]}, "run_times": {"this_property": ["r²SCAN single point (11 atoms, 75 k-points): 10 s on 4 vCPUs (Intel Xeon).", "HSE06 single point with band energies (11 atoms, 64 k-points, bands at 3 k-points): 25 s on 32 vCPUs (Intel Xeon).", "r²SCAN+SOC single point with band energies (11 atoms, 75 k-points, with a search for the band edges over many further k-points): 2.8 min on 16 vCPUs (Intel Xeon).", "r²SCAN+SOC single point with independent-particle optics (11 atoms, 243 k-points, 6,561-point k-mesh for the optics, 118 empty bands): 36 min on 32 vCPUs (Intel Xeon).", "r²SCAN single point with independent-particle optics (11 atoms, 243 k-points, 6,561-point k-mesh for the optics, 59 empty bands): 4.4 min on 16 vCPUs (Intel Xeon).", "r²SCAN single point with independent-particle optics (11 atoms, 72 k-points, 59 empty bands, k·p interpolation between the k-points): 3.4 min on 4 vCPUs (Intel Xeon).", "Together these used 22 vCPU-hours."]}}